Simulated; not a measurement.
{"formula": "Cr7C3", "space_group": "Pnma", "property": "relaxed structure and ground state", "method": {"name": "BEEF-vdW", "program": "VASP 6.6.1", "in_general": "The crystal is relaxed with density functional theory in VASP, a plane-wave PAW code, using BEEF-vdW, a nonlocal van der Waals functional that was trained on molecules, solids and surfaces, with spin. DFT starts from a learned potential's guess (PET-MAD or PET-OMat) where that lies near the starting structure, and from the starting structure too where the guess goes far. A few collinear magnetic orders are tried wherever a moment survives, and the relaxation keeps the starting symmetry unless such an order lowers it. All this is at 0 K, for perfectly ordered crystals, without zero-point energy, spin–orbit coupling or a Hubbard U. VASP gives the energies, forces and stresses, and our own optimiser moves the atoms and the cell, with the stress corrected for the finite cutoff."}, "values": {"volume_Å3_per_atom": 9.41, "density_g_per_cm3": 7.06, "formation_energy_eV_per_atom": -0.066, "band_gap_eV": 0.0, "magnetic_order": "none"}, "structure": {"cell": {"a": 4.504, "b": 6.921, "c": 12.071}, "sites": [["Cr", "4c", 0.0569, 0.25, 0.1266], ["Cr", "4c", 0.2343, 0.25, 0.7058], ["Cr", "4c", 0.2507, 0.25, 0.9174], ["Cr", "8d", 0.0621, 0.0657, 0.3124], ["Cr", "8d", 0.2489, 0.0666, 0.5234], ["C", "4c", 0.4651, 0.25, 0.0618], ["C", "8d", 0.0283, 0.0345, 0.8422]], "relaxed_in": "BEEF-vdW", "starting_structure": "a measured one from the Crystallography Open Database", "before_relaxation": {"space_group": "Pnma", "cell": {"a": 4.526, "b": 7.01, "c": 12.142}, "sites": [["Cr", "4c", 0.057, 0.25, 0.126], ["Cr", "4c", 0.25, 0.25, 0.706], ["Cr", "4c", 0.261, 0.25, 0.916], ["Cr", "8d", 0.056, 0.064, 0.311], ["Cr", "8d", 0.25, 0.065, 0.521], ["C", "4c", 0.459, 0.25, 0.062], ["C", "8d", 0.028, 0.029, 0.842]]}}, "measured": ["Measured at an unlisted temperature: a = 4.526 Å, b = 7.010 Å and c = 12.142 Å (Annales de Chimie (Paris) 5, 461, 1970; COD 1009019). The relaxed volume is 2.3% smaller. In the measured cell, the relaxed fractional coordinates put every atom within 0.08 Å of its measured place."], "notes_on_the_results": {"notes": ["Relaxed Cr₇C₃: space group Pnma, 40 atoms in the primitive cell, 9.41 Å³ per atom, 7.06 g/cm³", "Neighbours: Cr1 and Cr4 have 3 C at 2.00 to 2.04 Å and 11 Cr at 2.55 to 2.71 Å. Cr2 has 4 C (2 at 2.08 and 2 at 2.41 Å, the nearest two 92° apart) and 11 Cr at 2.49 to 2.76 Å. Cr3 has 3 C (1 at 1.99 and 2 at 2.01 Å) and 12 Cr at 2.54 to 2.76 Å. Cr5 has 4 C (2 at 2.07, 1 at 2.44 and 1 at 2.51 Å, the nearest two 146° apart) and 11 Cr at 2.49 to 2.69 Å. C1 and C2 have 8 Cr (6 at 1.99 to 2.08 and 2 at 2.41 to 2.51 Å).", "Formation energy: −0.066 eV per atom, from antiferromagnetic bcc Cr (space group Im-3m) and graphite (space group P6_3/mmc).", "Magnetism: no moments. No lower state came from starting with parallel or opposed spins.", "Band gap (BEEF-vdW): none, so it is a metal. The density of states at the Fermi level, averaged over about 0.1 eV, is 0.86 per eV per atom."]}, "run_times": {"this_calculation": ["The learned potential PET-OMat, first guess at the structure, which DFT may not use (40 atoms): 16 s on 4 vCPUs (AMD EPYC).", "VASP, BEEF-vdW single point, 15 runs: from 5.2 min (40 atoms, 12 k-points, spin-polarised, light settings) to 96 min (40 atoms, 60 k-points, spin-polarised, light settings) on 32 vCPUs, summing to 7.4 h.", "The learned potential PET-OMat, finite-difference Hessian to precondition DFT's relaxation, 3 runs (40 atoms): 9 to 14 s each on 4 vCPUs, summing to 33 s.", "VASP, BEEF-vdW relaxation, 3 runs (40 atoms, 60 k-points): from 71 min (6 steps) to 3.3 h (spin-polarised, 10 steps) on 32 vCPUs (AMD EPYC), summing to 6.9 h.", "VASP, BEEF-vdW single point with band energies (40 atoms, 120 k-points, bands at 90 k-points): 55 min on 32 vCPUs (Intel Xeon).", "Together these used 487 vCPU-hours."]}}